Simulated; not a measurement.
{"title": "P (adatom) + Si (top layer) → P (top layer) + Si (adatom), on Si(001)-2×1, strained by −1.5% in its plane, with its path", "sort": "an adatom's exchange into the top layer", "process": "epitaxy on Si from the vapour, or its doping, pretreatment or contamination", "equation": "P (adatom) + Si (top layer) → P (top layer) + Si (adatom)", "surface": "Si(001)-2×1, strained by −1.5% in its plane: rows of dimers, eight to a cell. It is clean. Before the step it holds one adatom, in the lowest place that was found outside the top layer. The displaced atom ends wherever the lowest path that was found leaves it, which needn't be its own lowest place.", "series": [{"series": "an adatom's exchange into the top layer, as the strain changes (dopant: P; crystal: Si; face: (001)-2×1; cover: none)", "what_changes": "the strain", "here": "strained by −1.5% in its plane"}, {"series": "an adatom's exchange into the top layer, as the dopant changes (crystal: Si; face: (001)-2×1; cover: none; strain: strained by −1.5% in its plane)", "what_changes": "the dopant", "here": "P"}], "method": {"slab": "The slab has 7 atomic layers, and was built, before its strain, at the bulk's r²SCAN+rVV10 lattice constants. Its lowest two layers are held, as is the underside's ending of H. The top's reconstruction and cover were chosen, and weren't tested against others. For this record DFT relaxed all but the 64 held atoms of the slab's 145 (Si₁₁₂PH₃₂), in a periodic cell of 15.14 by 15.14 Å at 90° (2.29 nm²) that is 22.5 Å high.", "dft": "Plane-wave PAW DFT in our DFT code, with a cutoff of 510 eV (around which the plane waves fade out), the single k-point (0.25, 0.25), Gaussian smearing of 0.02 eV and a dipole correction. Structures were converged on r²SCAN+rVV10's own forces, to 0.03 eV/Å unless a doubt says otherwise, by our optimiser, in which a learned potential only chooses the next point. Each energy is then a single point with a search for lower electronic states, magnetic ones included. The values in HSE06-D3(BJ), rev-vdW-DF2 and RPBE are such single points on r²SCAN+rVV10's structures, and not those methods' own minima or saddles. RPBE has no dispersion term, so can put a state that dispersion binds, as it does a large adsorbed molecule, far too high. The values on a finer k-mesh are single points on the same structures. VASP 6.6.1 repeated r²SCAN+rVV10's single points, with its own PAW datasets and a cutoff of 600 eV.", "search": "Paths were searched with the potential PET-MAD (PET-MAD-S 1.6, learned from r²SCAN without spin), with D3(BJ) added. It relaxed 32 chains of images to 8 given ends, and found 25 paths, repeats included. 4 of the lowest paths were then tried in DFT. The record gives one that runs downhill from the gas if there is one, and otherwise the lowest, preferring those without side reactions. Each saddle has a negative curvature in DFT, and was followed down on both sides. A lower path, or another reaction altogether, may exist.", "zero_point_terms": "They are harmonic, from the vibrations of 6 atoms at and around the reacting bonds, with all the others held. Each is for r²SCAN+rVV10's own states, and needn't suit a method whose value is between others. ", "warnings": "The optimiser's points go through the program's interface for dynamics, which can warn of a trajectory's energy whenever the search jumps to an unrelated structure. A real change of electronic state at a given structure shows against its single point, and is then listed as a doubt."}, "known_errors": ["This sort of step hasn't been checked against measurements. Where 17 of our saddles' energies from the gas were set against experiments, mostly for small molecules on silicon and metals, r²SCAN+rVV10 was off by 0.38 eV on average (70% of their mean size), and too low in 16. On the same structures the error was 0.30 eV (55%) in rev-vdW-DF2, 0.28 eV (51%) in RPBE.", "In 94 random steps of this kind, a second search with two to four times the tries found a path more than 0.1 eV lower, or one with no barrier, in 6, where barriers averaged 1.0 eV. Six slower ones hadn't ended, and neither search can find a mechanism that wasn't among its routes.", "On our structures, mostly of non-metals, VASP's single points repeated 133 of r²SCAN+rVV10's barriers to 0.008 eV on average (1% of their mean size), and 159 reaction energies to 0.012 eV (1%). A finer k-mesh moved such values by under 0.01 eV on average (under 1%), and by 0.17 eV at most.", "Energies are electronic ones, extrapolated to no smearing, with no zero-point, thermal or entropy terms and no spin–orbit coupling. They hold for this slab and coverage, and the slab's size wasn't varied for this case."], "doubts": ["Some of these results are doubtful; see the notes after them."], "reacting_bonds": {"site_and_mechanism": "the P adatom takes a top Si atom's place, and pushes it out onto the surface"}, "outcome": "4 saddles were found on the path.", "values": [{"quantity": "barrier", "definition": "The energy of saddle 1 less that of the surface before the step. It's the path's largest rise from a minimum to a later saddle.", "eV": {"r²SCAN+rVV10": 1.13, "HSE06-D3(BJ)": 1.05, "rev-vdW-DF2": 0.89, "RPBE": 0.98, "r²SCAN+rVV10 on a finer k-mesh": 1.13, "r²SCAN+rVV10 in VASP": 1.13}, "agreement": "The slab's 3 methods with dispersion span 0.24 eV, or 21% of r²SCAN+rVV10's value.", "zero_point_term_to_add_eV": {"r²SCAN+rVV10": -0.03}}, {"quantity": "reverse barrier", "definition": "The energy of saddle 1 less that of the path's end. It's the largest such rise on the way back from the path's end.", "eV": {"r²SCAN+rVV10": 1.1, "HSE06-D3(BJ)": 0.86, "rev-vdW-DF2": 0.97, "RPBE": 1.07, "r²SCAN+rVV10 on a finer k-mesh": 1.1, "r²SCAN+rVV10 in VASP": 1.1}, "agreement": "The slab's 3 methods with dispersion span 0.24 eV, or 22% of r²SCAN+rVV10's value.", "zero_point_term_to_add_eV": {"r²SCAN+rVV10": -0.02}}, {"quantity": "reaction energy", "definition": "The energy of the path's end less that of the surface before the step. It's negative where the step releases energy. The product is the minimum in which this path ends, and may not be the lowest.", "eV": {"r²SCAN+rVV10": 0.03, "HSE06-D3(BJ)": 0.19, "rev-vdW-DF2": -0.08, "RPBE": -0.09, "r²SCAN+rVV10 on a finer k-mesh": 0.03, "r²SCAN+rVV10 in VASP": 0.04}, "agreement": "The slab's 3 methods with dispersion disagree on the sign, and span 0.27 eV.", "zero_point_term_to_add_eV": {"r²SCAN+rVV10": -0.01}}, {"quantity": "reaction energy to the lowest product found", "definition": "The same equation's energy, to the lowest product found, which DFT relaxed from a like state that this or another case had reached on the same face. This case's series take this value. In it Si11 is bonded to Si12, Si8 and Si24; P145 is bonded to Si23, Si27 and Si12.", "eV": {"r²SCAN+rVV10": -0.45, "HSE06-D3(BJ)": -0.42, "rev-vdW-DF2": -0.41, "RPBE": -0.39, "r²SCAN+rVV10 on a finer k-mesh": -0.45, "r²SCAN+rVV10 in VASP": -0.44}, "agreement": "The slab's 3 methods with dispersion agree on the sign, and span 0.04 eV, or 9% of r²SCAN+rVV10's value. RPBE, without dispersion, has the same sign as r²SCAN+rVV10."}], "rate_constants": {"about": "log₁₀ of rates in s⁻¹ over one saddle at one site, by harmonic transition-state theory. Each takes its method's energies, and r²SCAN+rVV10's quantum vibrations of the atoms that the zero-point terms cover, with those under 50 cm⁻¹ raised to that. The spread is that of the methods with dispersion. It isn't the whole error, since tunnelling, other paths, anharmonic motion and the other atoms' entropy are left out. None is given where a barrier is too low for the theory, or from a molecule that the method binds by under 3kT. They haven't been checked against measurements, and aren't rates of growth or etching.", "tables": [{"of": "From the surface before the step over saddle 1.", "rates": [{"celsius": 400, "log10_per_second": {"r²SCAN+rVV10": 4.8, "HSE06-D3(BJ)": 5.3, "rev-vdW-DF2": 6.5, "RPBE": 5.8}, "spread_in_decades": 1.7}, {"celsius": 600, "log10_per_second": {"r²SCAN+rVV10": 6.7, "HSE06-D3(BJ)": 7.1, "rev-vdW-DF2": 8.0, "RPBE": 7.5}, "spread_in_decades": 1.3}, {"celsius": 800, "log10_per_second": {"r²SCAN+rVV10": 7.9, "HSE06-D3(BJ)": 8.2, "rev-vdW-DF2": 9.0, "RPBE": 8.6}, "spread_in_decades": 1.1}, {"celsius": 1000, "log10_per_second": {"r²SCAN+rVV10": 8.7, "HSE06-D3(BJ)": 9.0, "rev-vdW-DF2": 9.6, "RPBE": 9.3}, "spread_in_decades": 0.9}]}, {"of": "Backwards from the path's end over saddle 1. ", "rates": [{"celsius": 400, "log10_per_second": {"r²SCAN+rVV10": 4.7, "HSE06-D3(BJ)": 6.5, "rev-vdW-DF2": 5.7, "RPBE": 5.0}, "spread_in_decades": 1.8}, {"celsius": 600, "log10_per_second": {"r²SCAN+rVV10": 6.6, "HSE06-D3(BJ)": 8.0, "rev-vdW-DF2": 7.3, "RPBE": 6.8}, "spread_in_decades": 1.4}, {"celsius": 800, "log10_per_second": {"r²SCAN+rVV10": 7.8, "HSE06-D3(BJ)": 8.9, "rev-vdW-DF2": 8.4, "RPBE": 7.9}, "spread_in_decades": 1.1}, {"celsius": 1000, "log10_per_second": {"r²SCAN+rVV10": 8.6, "HSE06-D3(BJ)": 9.5, "rev-vdW-DF2": 9.1, "RPBE": 8.7}, "spread_in_decades": 0.9}]}]}, "notes": ["Where two minima follow each other on the path, the saddle between them wasn't located. They can differ in conformation or in bonding.", "HSE06-D3(BJ)'s values are less sure, since the program warned of the surface before the step, saddle 1, saddle 2, saddle 3, saddle 4 and the path's end (dispersion reference change, gap may close)."], "states": {"about": "All of these are r²SCAN+rVV10's, unless a key names another method. An atom's number is its place in the cell, and a bonded neighbour is any atom within about 1.3 times the sum of the covalent radii, which at a saddle can be a mere contact. Energies count from the surface before the step, with any arriving gas far away. An imaginary wavenumber is from DFT's curvature along a direction that the optimiser's model gave, so its size is a lower limit. Bader's charges are left out where their basins were doubtful, and on a slab with covalent bonds between like atoms, where their signs can mislead. Löwdin's are on another scale, and are too positive by the electrons that their orbitals miss, as their mean shows. Atoms' moments are Hirshfeld's. A slab's gap and edges are those of the whole thin slab at its k-points, surface states and underside included, so they aren't the material's own. Those points omit Γ, so they can overstate even the slab's gap, and serve only to compare states. The dipole is the whole cell's, and is positive where its positive end is on top.", "in_order": [{"state": "the surface before the step", "is": "a minimum", "energy_eV": 0.0, "bonded_neighbours_Å": {"Si16": "P145 2.28, Si15 2.37, Si32 2.40, Si28 2.46", "P145": "Si12 2.27, Si28 2.27, Si16 2.28"}, "loewdin_charges_e": {"Si16": 0.23, "P145": -0.07, "mean of all atoms": 0.04}, "moments_muB": {"cell": 1.0, "Si11": 0.55}, "gap_eV": {"r²SCAN+rVV10": 0.66, "HSE06-D3(BJ)": 1.02}, "band_edges_from_the_vacuum_eV": {"r²SCAN+rVV10": {"highest_filled": -5.28, "lowest_empty": -4.62}, "HSE06-D3(BJ)": {"highest_filled": -5.44, "lowest_empty": -4.41}}, "dipole_e_Å": -0.29}, {"state": "the path's start", "is": "a minimum", "energy_eV": 0.0}, {"state": "saddle 1", "is": "a saddle", "energy_eV": 1.13, "imaginary_wavenumber_per_cm": 111, "bonded_neighbours_Å": {"Si16": "P145 2.13, Si15 2.30, Si32 2.39, Si28 2.89", "P145": "Si16 2.13, Si28 2.29"}, "loewdin_charges_e": {"Si16": 0.34, "P145": -0.09, "mean of all atoms": 0.04}, "moments_muB": {"cell": 1.0, "P145": 0.3, "Si16": 0.14}, "gap_eV": {"r²SCAN+rVV10": 0.42, "HSE06-D3(BJ)": 0.74}, "dipole_e_Å": -0.31, "other_bonds_since_the_reactants": "Si12–P145 parted"}, {"state": "intermediate 1", "is": "a minimum", "energy_eV": 0.73, "other_bonds_since_the_reactants": "Si16–Si31 and Si32–P145 formed, and Si12–P145 and Si16–Si28 parted"}, {"state": "saddle 2", "is": "a saddle", "energy_eV": 0.9, "imaginary_wavenumber_per_cm": 28, "bonded_neighbours_Å": {"Si16": "Si15 2.20, Si31 2.52, Si27 2.56, P145 2.20", "P145": "Si16 2.20, Si32 2.32, Si28 2.32"}, "loewdin_charges_e": {"Si16": 0.38, "P145": -0.11, "mean of all atoms": 0.04}, "moments_muB": {"cell": 1.0, "Si3": 0.18, "Si11": 0.18, "Si8": 0.13}, "gap_eV": {"r²SCAN+rVV10": 0.22, "HSE06-D3(BJ)": 0.36}, "dipole_e_Å": -0.3, "other_bonds_since_the_reactants": "Si16–Si27, Si16–Si31 and Si32–P145 formed, and Si12–P145, Si16–Si28 and Si16–Si32 parted"}, {"state": "intermediate 2", "is": "a minimum", "energy_eV": 0.73, "other_bonds_since_the_reactants": "Si16–Si27 and Si32–P145 formed, and Si12–P145 and Si16–Si32 parted"}, {"state": "intermediate 3", "is": "a minimum", "energy_eV": 0.92, "other_bonds_since_the_reactants": "Si32–P145 formed, and Si12–P145 and Si16–Si32 parted"}, {"state": "saddle 3", "is": "a saddle", "energy_eV": 1.05, "imaginary_wavenumber_per_cm": 164, "bonded_neighbours_Å": {"Si16": "Si15 2.31, P145 2.31", "P145": "Si28 2.27, Si32 2.28, Si16 2.31"}, "loewdin_charges_e": {"Si16": 0.12, "P145": -0.1, "mean of all atoms": 0.04}, "moments_muB": {"cell": 1.0, "Si16": 0.26, "P145": 0.17}, "gap_eV": {"r²SCAN+rVV10": 0.28, "HSE06-D3(BJ)": 0.53}, "dipole_e_Å": -0.28, "other_bonds_since_the_reactants": "Si32–P145 formed, and Si12–P145, Si16–Si28 and Si16–Si32 parted"}, {"state": "intermediate 4", "is": "a minimum", "energy_eV": 0.46, "other_bonds_since_the_reactants": "Si15–P145 and Si32–P145 formed, and Si12–P145, Si16–Si28 and Si16–Si32 parted"}, {"state": "intermediate 5", "is": "a minimum", "energy_eV": 0.78, "other_bonds_since_the_reactants": "Si12–Si16, Si15–P145 and Si32–P145 formed, and Si12–P145, Si16–Si28 and Si16–Si32 parted"}, {"state": "saddle 4", "is": "a saddle", "energy_eV": 0.8, "imaginary_wavenumber_per_cm": 91, "bonded_neighbours_Å": {"Si16": "Si15 2.46, Si12 2.57, P145 2.47", "P145": "Si28 2.25, Si32 2.33, Si15 2.34, Si16 2.47"}, "loewdin_charges_e": {"Si16": 0.17, "P145": -0.07, "mean of all atoms": 0.04}, "moments_muB": {"cell": 1.0, "Si16": 0.26, "Si12": 0.24}, "gap_eV": {"r²SCAN+rVV10": 0.36, "HSE06-D3(BJ)": 0.72}, "dipole_e_Å": -0.25, "other_bonds_since_the_reactants": "Si12–Si16, Si15–P145 and Si32–P145 formed, and Si12–P145, Si16–Si28 and Si16–Si32 parted"}, {"state": "the path's end", "is": "a minimum", "energy_eV": 0.03, "bonded_neighbours_Å": {"Si16": "Si11 2.30, Si12 2.37, Si15 2.63", "P145": "Si28 2.27, Si32 2.29, Si15 2.32"}, "loewdin_charges_e": {"Si16": 0.16, "P145": -0.15, "mean of all atoms": 0.04}, "moments_muB": {"cell": 1.0, "Si15": 0.31, "Si12": 0.13}, "gap_eV": {"r²SCAN+rVV10": 0.38, "HSE06-D3(BJ)": 0.65}, "dipole_e_Å": -0.24, "other_bonds_since_the_reactants": "Si11–Si16, Si12–Si16, Si15–P145 and Si32–P145 formed, and Si12–P145, Si16–Si28, Si16–Si32 and Si16–P145 parted"}]}, "structures": {"about": "Positions in Å of the reacting groups and the atoms that hold them, with the vacuum along +z. The slab is periodic in its plane, so two bonded atoms may be printed a cell apart. The minima and saddles are r²SCAN+rVV10's.", "the path's start": "Si11 8.10 7.60 14.97; Si12 10.43 7.73 14.97; Si15 7.98 11.36 15.43; Si16 10.30 11.22 14.95; Si27 7.57 9.60 13.90; Si28 11.35 9.46 13.57; Si31 7.64 13.12 13.89; Si32 11.23 13.20 13.98; P145 11.53 9.51 15.83", "saddle 1": "Si11 8.58 7.57 14.63; Si12 10.79 7.56 15.38; Si15 7.78 11.40 15.44; Si16 10.04 11.64 15.07; Si27 7.67 9.58 13.89; Si28 11.35 9.34 13.91; Si31 7.60 13.16 13.85; Si32 11.18 13.37 13.89; P145 12.05 10.98 15.35", "saddle 2": "Si11 8.56 7.59 14.69; Si12 10.80 7.66 15.35; Si15 6.83 11.34 15.53; Si16 8.97 11.38 15.07; Si27 7.62 9.56 13.89; Si28 11.27 9.44 13.84; Si31 7.62 13.16 13.89; Si32 11.28 13.28 13.83; P145 11.17 11.36 15.14", "saddle 3": "Si11 8.60 7.59 14.66; Si12 10.81 7.67 15.40; Si15 8.19 11.34 15.10; Si16 9.72 10.40 16.55; Si27 7.60 9.51 13.82; Si28 11.27 9.47 13.86; Si31 7.67 13.25 13.85; Si32 11.23 13.27 13.88; P145 11.26 11.36 15.12", "saddle 4": "Si11 7.98 7.62 15.32; Si12 10.35 7.87 15.02; Si15 8.48 11.11 14.99; Si16 9.80 9.82 16.61; Si27 7.67 9.30 13.73; Si28 11.24 9.51 13.59; Si31 7.70 13.12 13.96; Si32 11.24 13.33 13.87; P145 10.81 11.29 14.89", "the path's end": "Si11 8.11 7.55 14.93; Si12 10.67 7.81 15.18; Si15 8.61 11.12 15.14; Si16 9.06 8.92 16.52; Si27 7.68 9.44 13.70; Si28 11.29 9.60 13.78; Si31 7.71 13.06 13.98; Si32 11.24 13.27 13.85; P145 10.91 11.39 15.12"}, "notes_on_the_results": {"doubts": ["The program warned of the lowest product in HSE06-D3(BJ) (dispersion reference change)."]}, "run_times": ["relaxations with the learned potential PET-MAD and D3(BJ), 5 runs (145 atoms): 78 to 471 s each on 8 vCPUs (AMD EPYC).", "r²SCAN+rVV10 relaxation in our DFT code, with the learned potential PET-MAD choosing the steps, 7 runs (145 atoms): 150 to 539 s each on 16 vCPUs (AMD EPYC).", "r²SCAN+rVV10 single point in our DFT code, with a search for lower electronic states, 18 runs (145 atoms): 96 to 358 s each on 16 vCPUs (AMD EPYC).", "search for the step's paths with the learned potential PET-MAD and D3(BJ) (145 atoms): 3,684 s on 16 vCPUs (Intel Xeon).", "r²SCAN+rVV10 search for saddles and their ends in our DFT code, with the learned potential PET-MAD choosing the steps (145 atoms): 19,339 s on 16 vCPUs (AMD EPYC).", "rev-vdW-DF2 single point in our DFT code, with a search for lower electronic states, 2 runs (145 atoms): 108 to 140 s each on 16 vCPUs (AMD EPYC, Intel Xeon).", "RPBE single point in our DFT code, with a search for lower electronic states, 2 runs (145 atoms): 60 to 89 s each on 16 vCPUs (AMD EPYC).", "HSE06-D3(BJ) single point in our DFT code, with a search for lower electronic states (145 atoms): 20 s on one H100.", "r²SCAN+rVV10 single point in our DFT code, with a search for lower electronic states, 2 runs (145 atoms): 450 to 699 s each on 32 vCPUs (AMD EPYC, Intel Xeon).", "HSE06-D3(BJ) single point in our DFT code, with a search for lower electronic states (145 atoms): 17 s on one H200.", "rev-vdW-DF2 single points on 5 structures in our DFT code, with a search for lower electronic states (145 atoms): 769 s on 16 vCPUs (Intel Xeon).", "RPBE single points on 5 structures in our DFT code, with a search for lower electronic states (145 atoms): 626 s on 16 vCPUs (AMD EPYC).", "HSE06-D3(BJ) single points on 5 structures in our DFT code, with a search for lower electronic states (145 atoms): 98 s on one H200.", "r²SCAN+rVV10 single points on 5 structures in our DFT code, with a search for lower electronic states (145 atoms): 2,604 s on 32 vCPUs (Intel Xeon).", "r²SCAN+rVV10 force constants by finite differences in our DFT code, 6 runs (145 atoms): 1,046 to 1,957 s each on 16 vCPUs (AMD EPYC, Intel Xeon)."]}